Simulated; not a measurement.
{"material": "amorphous SiO₂/largely crystalline HfO₂ with an oxide layer of 50% B and 50% Mo", "family": "dipole layers between amorphous silica and largely crystalline hafnia", "design": {"dopant": "Mo", "codopant": "B", "share": 50}, "added_cations_1e14_per_cm2": {"B": 3.63, "Mo": 3.63}, "method": "Learned potentials made this structure. NEP89 quenched the two films, and PET-MAD relaxed them, and then, with every mass set to 25 u, melted the middle of the stack at 5000 K, held it at 3200 K for 4.5 ps, cooled it to 1400 K in 9 ps and then to 100 K, and relaxed it. r²SCAN at 500 eV (PAW, Γ point, dipole correction) then relaxed it for up to 12 steps, towards 0.12 eV/Å. Atoms tagged 0 stayed where the potentials put them, and those tagged 2 moved as one body. The undoped stacks' and crystalline oxides' values were calculated beforehand in the DFT code, with the same PAW files. A threshold shift is the vacuum step of a blank, which is the same stack with a layer of HfO₂, less this stack's.", "check_against_measurements": "This method missed its check: for six elements, differences between mean shifts were 0.32 V off, where 0.25 was allowed and predicting no change gives 0.44. That supports a large change's direction, and not its size. The other quantities are unchecked. No measured shift was compared for B. No measured shift was compared for Mo.", "limits": "There is no silicon channel, gate metal or fixed charge, and the layer was put at the interface by hand. The potentials have no explicit long-range electrostatics. PET-MAD's energies favour large dipoles more than r²SCAN's do, so it probably exaggerates differences between layers. The slab's free faces can set its gap. The melt's height is fixed by an assumed volume for each oxide, which the added thickness mostly repeats.", "note": "This is one small glass. Its step scatters from glass to glass by 0.6 to 1.2 V, depending on the layer, so only the mean of many is a prediction. A state's shares are as the DFT code divides it among the atoms, and another division would give other shares.", "zero_of_the_shifts": "The blank only adds HfO₂ to HfO₂, which should shift nothing, yet its vacuum step lies 0.26 ± 0.05 V from that of the stack with no layer, for an unknown cause. So the zero of these shifts is unsure by about that much, and those from the blank were mostly more negative than the measured ones. This layer's mean shift is negative from the blank and positive from the stack with no layer, so the calculation doesn't show which way it moves a threshold.", "threshold_shift_of_all_cells_V": {"mean": -0.224, "standard_error": 0.072, "cells": 122, "mean_from_the_stack_with_no_layer": 0.048}, "r2SCAN": {"vacuum_step_hafnia_less_silica_eV": -0.028, "slab_gap_eV": 1.247, "highest_filled_state_shares": {"O": 0.95, "Si": 0.0, "Hf": 0.05, "Mo": 0.0, "B": 0.0}, "lowest_empty_state_shares": {"O": 0.38, "Si": 0.02, "Hf": 0.0, "Mo": 0.6, "B": 0.0}, "threshold_shift_V": -1.341, "largest_force_left_eV_per_angstrom": 0.776, "dopants": {"B": {"effective_coordination_number": 2.74, "oxygen_bond_angstrom": 1.342, "share_of_its_oxygens_on_Si": 0.09, "share_of_its_oxygens_on_Hf": 0.73}, "Mo": {"effective_coordination_number": 4.39, "oxygen_bond_angstrom": 1.812, "share_of_its_oxygens_on_Si": 0.44, "share_of_its_oxygens_on_Hf": 0.22}}, "Si_O_Si_bridges": 42, "oxygens_on_one_Si": 11, "O_O_bonds": 0}, "structure_from_the_learned_potentials": {"cell_angstrom": [10.5, 10.5, 30.0], "elements": "O O Si O O O O Si Si O O Si O O O Si O O Si Si Si O O Si O O O Si O O Si Si O O O O O Si Si O O O Si Si O O Si O O Si O O O O O O O O O Si O Si Si O O O O Si Si O O Si Hf O O O Hf Hf O O O Hf O Hf O Hf Hf O O Hf Hf O O O O Hf O O O O Hf Hf O Hf Hf O O O O O O O O O Hf Hf Hf Hf O O O O O Hf O O Hf O O O O Hf O O O Hf Hf O O O Hf O O O O Mo O B O B O O O O O Mo O O O B O B O O O O Mo O O Mo", "tags": "10001011101011000110110111110011001110110101000100010101111001010000100011221212111121222222212221121212211211221112122212211111111212221122122111111111111111111111111111", "positions_angstrom": [[8.861, 4.697, 12.117], [0.514, 7.755, 8.148], [7.578, 5.099, 6.186], [5.448, 2.96, 7.541], [10.402, 10.458, 11.056], [6.96, 9.418, 5.969], [0.57, 9.359, 13.342], [9.897, 5.777, 11.482], [2.545, 0.609, 9.499], [1.35, 4.02, 5.602], [0.542, 1.634, 12.978], [0.034, 3.964, 6.586], [1.269, 1.581, 9.495], [4.264, 10.062, 13.022], [3.249, 5.728, 5.832], [6.077, 6.374, 8.44], [7.47, 6.648, 5.613], [9.864, 6.108, 9.909], [10.291, 1.248, 10.078], [3.808, 7.034, 6.596], [5.662, 3.051, 13.098], [5.808, 4.219, 12.019], [5.039, 7.69, 5.768], [8.025, 1.451, 13.826], [1.912, 7.334, 12.276], [6.681, 1.791, 13.043], [5.464, 10.146, 10.594], [5.061, 4.95, 10.807], [6.71, 7.757, 7.873], [0.316, 5.029, 7.778], [6.174, 0.828, 9.777], [4.12, 9.736, 11.432], [4.504, 6.445, 7.97], [2.979, 3.756, 7.673], [6.845, 2.18, 17.51], [2.906, 0.225, 11.012], [9.876, 7.124, 12.39], [4.164, 3.02, 8.498], [0.663, 7.752, 13.178], [8.823, 0.253, 13.094], [4.05, 3.232, 5.35], [1.954, 6.408, 9.711], [5.555, 2.891, 5.934], [10.377, 0.144, 12.666], [9.461, 0.794, 8.78], [3.743, 1.508, 8.906], [9.966, 0.881, 7.251], [6.598, 2.158, 10.361], [0.534, 10.145, 6.938], [2.902, 4.169, 6.082], [2.411, 9.718, 8.678], [6.046, 5.994, 10.014], [6.595, 4.036, 5.422], [5.608, 7.262, 18.903], [0.008, 2.388, 6.974], [5.119, 1.027, 15.159], [7.942, 1.1, 15.364], [3.822, 5.754, 11.452], [3.78, 8.254, 10.888], [0.559, 6.25, 8.789], [9.084, 4.483, 6.021], [4.115, 0.901, 13.95], [1.488, 8.949, 7.592], [4.417, 3.872, 9.812], [8.576, 0.774, 6.441], [6.12, 1.372, 5.759], [6.996, 5.216, 7.722], [7.029, 0.372, 6.695], [2.827, 6.928, 11.013], [2.605, 8.134, 6.706], [6.599, 0.377, 8.32], [6.583, 7.89, 6.249], [1.996, 1.94, 18.954], [2.907, 8.952, 21.021], [6.464, 5.486, 24.642], [1.545, 0.238, 22.836], [4.352, 3.72, 20.567], [2.656, 8.984, 23.118], [8.546, 10.163, 18.815], [9.322, 3.736, 22.638], [2.57, 0.884, 14.652], [1.578, 5.549, 19.307], [8.135, 3.845, 18.764], [9.421, 3.797, 20.469], [4.022, 1.988, 24.607], [1.647, 8.971, 19.4], [0.07, 0.234, 24.224], [4.075, 0.238, 22.642], [9.27, 1.987, 24.598], [2.659, 1.987, 23.127], [7.906, 5.485, 23.114], [9.269, 5.49, 24.594], [6.466, 8.98, 24.643], [6.609, 5.583, 16.89], [1.213, 1.986, 24.65], [5.321, 0.232, 24.227], [4.072, 3.734, 22.643], [0.158, 8.931, 20.817], [4.206, 2.297, 13.087], [6.791, 3.733, 22.836], [4.288, 7.229, 20.526], [5.319, 7.232, 24.221], [1.841, 8.98, 17.233], [5.32, 3.733, 24.228], [7.908, 1.984, 23.12], [8.109, 5.414, 20.872], [0.128, 5.507, 20.734], [1.542, 3.735, 22.837], [5.471, 5.486, 20.757], [8.105, 7.187, 19.002], [9.32, 7.234, 22.631], [6.792, 0.234, 22.833], [0.412, 7.259, 18.975], [4.024, 4.37, 16.639], [5.391, 0.829, 17.141], [0.067, 3.735, 24.226], [6.839, 8.883, 19.265], [2.656, 5.487, 23.121], [1.212, 5.488, 24.644], [9.324, 0.239, 22.636], [1.194, 5.276, 17.072], [4.07, 7.233, 22.637], [6.465, 1.982, 24.647], [4.429, 0.287, 20.547], [8.666, 1.964, 20.924], [0.611, 0.512, 19.423], [9.494, 0.12, 20.53], [5.366, 2.054, 20.785], [4.014, 2.202, 17.764], [2.872, 5.434, 20.979], [2.813, 2.072, 20.856], [0.067, 7.235, 24.218], [8.11, 8.985, 20.966], [1.539, 7.236, 22.826], [4.022, 8.983, 24.593], [7.906, 8.984, 23.113], [6.765, 5.561, 19.152], [9.783, 2.529, 10.94], [6.79, 7.234, 22.825], [1.214, 8.982, 24.643], [9.511, 7.224, 20.457], [9.271, 8.986, 24.588], [4.02, 5.488, 24.598], [7.006, 9.765, 16.971], [0.582, 3.418, 19.404], [8.553, 0.255, 16.953], [5.965, 3.82, 14.525], [2.034, 1.327, 15.73], [8.862, 2.863, 13.726], [4.148, 3.647, 17.932], [0.706, 4.759, 11.81], [9.141, 1.956, 17.668], [9.84, 9.878, 16.332], [2.993, 3.943, 18.822], [4.206, 9.598, 16.658], [5.399, 5.114, 15.727], [5.299, 4.085, 18.682], [5.738, 0.082, 18.987], [9.211, 5.573, 15.897], [8.003, 2.7, 17.981], [5.449, 8.946, 20.804], [3.036, 9.261, 16.96], [2.866, 7.204, 19.115], [0.807, 7.07, 14.65], [0.553, 4.143, 14.331], [3.049, 0.103, 19.052], [0.345, 5.489, 15.55], [4.798, 6.455, 14.9], [1.511, 1.731, 16.78], [10.227, 3.357, 12.615]]}, "structure_after_r2SCAN": {"cell_angstrom": [10.5, 10.5, 30.0], "elements": "O O Si O O O O Si Si O O Si O O O Si O O Si Si Si O O Si O O O Si O O Si Si O O O O O Si Si O O O Si Si O O Si O O Si O O O O O O O O O Si O Si Si O O O O Si Si O O Si Hf O O O Hf Hf O O O Hf O Hf O Hf Hf O O Hf Hf O O O O Hf O O O O Hf Hf O Hf Hf O O O O O O O O O Hf Hf Hf Hf O O O O O Hf O O Hf O O O O Hf O O O Hf Hf O O O Hf O O O O Mo O B O B O O O O O Mo O O O B O B O O O O Mo O O Mo", "tags": "10001011101011000110110111110011001110110101000100010101111001010000100011221212111121222222212221121212211211221112122212211111111212221122122111111111111111111111111111", "positions_angstrom": [[8.833, 4.564, 12.113], [0.514, 7.755, 8.148], [7.578, 5.099, 6.186], [5.448, 2.96, 7.541], [10.411, 10.343, 11.019], [6.96, 9.418, 5.969], [0.5, 9.219, 13.346], [9.883, 5.639, 11.482], [2.554, 0.601, 9.507], [1.35, 4.02, 5.602], [0.483, 1.49, 12.955], [0.034, 3.964, 6.586], [1.266, 1.548, 9.519], [4.213, 9.855, 12.993], [3.249, 5.728, 5.832], [6.077, 6.374, 8.44], [7.47, 6.648, 5.613], [9.88, 6.06, 9.921], [10.295, 1.174, 10.095], [3.808, 7.034, 6.596], [5.605, 2.866, 13.051], [5.738, 4.102, 12.031], [5.039, 7.69, 5.768], [7.984, 1.268, 13.869], [1.87, 7.292, 12.203], [6.67, 1.645, 13.033], [5.464, 10.084, 10.572], [5.056, 4.907, 10.825], [6.71, 7.757, 7.873], [0.316, 5.029, 7.778], [6.139, 0.795, 9.779], [4.112, 9.648, 11.391], [4.504, 6.445, 7.97], [2.979, 3.756, 7.673], [6.506, 1.42, 17.605], [2.93, 0.186, 11.002], [9.85, 6.972, 12.412], [4.164, 3.02, 8.498], [0.638, 7.609, 13.177], [8.769, 0.122, 13.024], [4.05, 3.232, 5.35], [1.968, 6.355, 9.669], [5.555, 2.891, 5.934], [10.322, -0.002, 12.636], [9.461, 0.794, 8.78], [3.743, 1.508, 8.906], [9.966, 0.881, 7.251], [6.478, 2.159, 10.334], [0.534, 10.145, 6.938], [2.902, 4.169, 6.082], [2.411, 9.718, 8.678], [6.039, 5.953, 10.011], [6.595, 4.036, 5.422], [5.18, 6.476, 18.988], [0.008, 2.388, 6.974], [5.02, 0.709, 15.16], [7.958, 0.842, 15.377], [3.826, 5.73, 11.467], [3.759, 8.198, 10.788], [0.559, 6.25, 8.789], [9.084, 4.483, 6.021], [4.05, 0.693, 13.928], [1.488, 8.949, 7.592], [4.372, 3.884, 9.802], [8.576, 0.774, 6.441], [6.12, 1.372, 5.759], [6.996, 5.216, 7.722], [7.029, 0.372, 6.695], [2.822, 6.876, 10.979], [2.605, 8.134, 6.706], [6.599, 0.377, 8.32], [6.583, 7.89, 6.249], [1.561, 1.176, 18.95], [2.486, 8.19, 21.028], [6.031, 4.694, 24.667], [1.112, -0.554, 22.861], [3.935, 2.914, 20.597], [2.223, 8.192, 23.143], [8.023, 9.406, 18.759], [8.889, 2.944, 22.662], [2.484, 0.747, 14.556], [1.175, 4.774, 19.36], [7.741, 3.126, 18.835], [9.028, 3.028, 20.523], [3.589, 1.196, 24.631], [1.222, 8.189, 19.417], [-0.363, -0.558, 24.248], [3.642, -0.554, 22.667], [8.838, 1.195, 24.622], [2.226, 1.195, 23.152], [7.473, 4.693, 23.139], [8.836, 4.698, 24.618], [6.033, 8.188, 24.667], [6.304, 4.951, 17.035], [0.78, 1.194, 24.675], [4.888, -0.56, 24.252], [3.64, 2.942, 22.668], [-0.281, 8.182, 20.809], [4.176, 2.064, 13.028], [6.359, 2.941, 22.86], [3.856, 6.433, 20.576], [4.886, 6.44, 24.245], [1.429, 8.184, 17.259], [4.887, 2.941, 24.253], [7.475, 1.192, 23.145], [7.703, 4.629, 20.934], [-0.278, 4.733, 20.794], [1.11, 2.943, 22.862], [5.045, 4.687, 20.837], [7.68, 6.413, 19.078], [8.887, 6.442, 22.656], [6.359, -0.558, 22.858], [-0.008, 6.467, 19.016], [3.733, 3.641, 16.656], [5.02, 0.156, 17.116], [-0.366, 2.943, 24.25], [6.409, 8.072, 19.391], [2.223, 4.695, 23.145], [0.779, 4.696, 24.669], [8.891, -0.553, 22.66], [1.018, 4.847, 17.026], [3.637, 6.441, 22.661], [6.032, 1.19, 24.671], [3.985, -0.518, 20.534], [8.251, 1.188, 20.936], [0.161, -0.236, 19.414], [9.029, -0.644, 20.498], [4.946, 1.224, 20.731], [3.619, 1.474, 17.767], [2.454, 4.647, 21.002], [2.392, 1.29, 20.841], [-0.366, 6.443, 24.242], [7.695, 8.224, 20.996], [1.106, 6.444, 22.85], [3.589, 8.191, 24.618], [7.473, 8.192, 23.137], [6.359, 4.778, 19.256], [9.749, 2.42, 10.953], [6.357, 6.442, 22.85], [0.781, 8.19, 24.667], [9.111, 6.446, 20.504], [8.838, 8.194, 24.613], [3.588, 4.696, 24.623], [6.635, 9.305, 16.561], [0.186, 2.688, 19.415], [8.177, -0.365, 16.916], [5.79, 3.576, 14.517], [1.845, 0.943, 15.649], [8.815, 2.712, 13.74], [3.768, 2.909, 17.954], [0.67, 4.616, 11.805], [8.798, 1.246, 17.825], [9.434, 9.198, 16.315], [2.591, 3.198, 18.816], [3.55, 9.25, 16.4], [5.066, 4.589, 15.872], [4.906, 3.32, 18.735], [5.237, -0.858, 18.854], [9.145, 5.347, 15.755], [7.651, 1.965, 18.085], [5.033, 8.182, 20.884], [2.517, 8.714, 16.91], [2.452, 6.431, 19.158], [0.848, 6.861, 14.608], [0.545, 3.945, 14.275], [2.598, -0.671, 19.034], [0.293, 5.291, 15.507], [4.373, 5.972, 15.208], [1.188, 1.039, 16.71], [10.185, 3.215, 12.655]]}, "run_times": ["melt and quench of 2 cells with the learned potential PET-MAD, 64 runs (170 atoms): 2,168 to 5,358 s each on 4 vCPUs (AMD EPYC, Intel Xeon).", "r²SCAN relaxation, 128 runs (170 atoms): 112 to 1,341 s each on 16 vCPUs (AMD EPYC, Intel Xeon).", "HSE06 single point, 4 runs (170 atoms): 652 to 922 s each on 16 vCPUs (AMD EPYC, Intel Xeon)."]}